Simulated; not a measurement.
{"formula": "Li2CeBiS4", "space_group": "P2/m", "property": "Bader charges", "method": {"name": "r²SCAN, with Bader's analysis of the density", "program": "our DFT code", "known_error": "In our tests on over 100 crystals, our DFT code's and VASP's mean charges of an element differed by 0.01 e in the median, and by about 0.3 e at most, in perchlorates, where our DFT code's match a calculation with all the electrons."}, "notes": ["Sites are numbered by element in the order of the structure's list, and are given only where an element's atoms differ by 0.05 e or more.", "A Bader charge is not an oxidation state: in a salt it's usually smaller, and in an alloy it also counts how the atoms share the space.", "Our own script averages the atoms' charges, and gives any maximum of the density on a bond between two like atoms of a non-metal or metalloid to those atoms.", "The values leave out spin–orbit coupling.", "The remaining notes are on the crystal's structure and ground state.", "r²SCAN leaves the 4f electron of trivalent Ce at the Fermi level, which can make an insulator a metal. A partly filled 4f shell has several states in r²SCAN, and a calculation can end in one that is up to 0.1 eV per atom above the lowest.", "The ground state leaves out spin–orbit coupling, which may narrow or close its gap.", "Beside the open 4f shell of trivalent Ce, Eu or Yb, the gap in r²SCAN usually opens at the 4f levels, and was 4 to 8 times too narrow in our tests on five oxides.", "r²SCAN can choose the wrong magnetic order, or give one to a crystal that really has none."], "caution": "The crystal's structure or ground state is in some doubt; see the notes after the results.", "structure": {"cell": {"a": 6.68, "b": 4.036, "c": 6.985, "beta": 110.4}, "sites": [["Li", "1a", 0, 0, 0], ["Li", "1f", 0, 0.5, 0.5], ["Ce", "1e", 0.5, 0.5, 0], ["Bi", "1g", 0.5, 0, 0.5], ["S", "2m", 0.2422, 0, 0.7446], ["S", "2n", 0.2401, 0.5, 0.2491]], "relaxed_in": "r²SCAN", "starting_structure": "a calculated one from the Alexandria database"}, "values": {"mean_charges_e": {"Li": 0.91, "Ce": 1.86, "Bi": 1.37, "S": -1.26}, "charges_of_unlike_sites_e": {"S1": -1.3, "S2": -1.23}, "mean_basin_volumes_Å3": {"Li": 4.1, "Ce": 19.9, "Bi": 21.5, "S": 31.7}}, "ground_state": {"method": "r²SCAN", "program": "our DFT code", "energy_above_hull_meV_per_atom": 19, "magnetic_order": "ferromagnetic", "kind_of_order_is_decided_in_this_method": false}, "notes_on_the_results": {"notes": ["The remaining notes are on the crystal's structure and ground state.", "The magnetic order is undecided, since the lowest states are too close to rank with confidence.", "The magnetic order is in doubt, since the runs that ranked the orders may have filled the orbitals differently."]}, "run_times": {"this_property": ["Our DFT code, r²SCAN single point with Bader charges (8 atoms, 224 k-points, spin-polarised): 18 s on 16 vCPUs (AMD EPYC)."]}}